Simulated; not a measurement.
{"formula": "Sc4VRu5", "space_group": "P4/mmm", "property": "electric field gradients and quadrupole couplings", "method": {"name": "r²SCAN", "program": "dft", "known_error": "In our tests on 74 crystals, 83 quadrupole couplings of various elements lay typically 10% from the measured ones, and within 25% four times in five, though small ones can be far off."}, "notes": ["The gradients are for atoms at rest. Vzz is the tensor's principal value of largest size. A coupling is the size of eQVzz/h, for the isotope's tabulated quadrupole moment Q (Stone, IAEA, INDC(NDS)-0833, 2021). A site's number counts its element's sites in the structure's order."], "caution": "Some of these results are doubtful; see the notes after them.", "structure": {"cell": {"a": 3.13, "c": 15.971}, "sites": [["Sc", "2g", 0, 0, 0.1978], ["Sc", "2g", 0, 0, 0.3987], ["V", "1a", 0, 0, 0], ["Ru", "1d", 0.5, 0.5, 0.5], ["Ru", "2h", 0.5, 0.5, 0.0881], ["Ru", "2h", 0.5, 0.5, 0.2954]], "relaxed_in": "r²SCAN", "starting_structure": "a calculated one from the Alexandria database"}, "values": {"sites": {"Sc1": {"Vzz_1e21_V_per_m2": -0.11, "asymmetry": 0.0, "isotope": "45Sc", "quadrupole_coupling_size_MHz": 0.577, "highest_NQR_line_MHz": 0.124}, "Sc2": {"Vzz_1e21_V_per_m2": -0.02}, "V": {"Vzz_1e21_V_per_m2": -0.56, "asymmetry": 0.0, "Vzz_axis": "along c", "isotope": "51V", "quadrupole_coupling_size_MHz": 0.699, "highest_NQR_line_MHz": 0.15}, "Ru1": {"Vzz_1e21_V_per_m2": -0.52, "asymmetry": 0.0, "isotope": "101Ru", "quadrupole_coupling_size_MHz": 5.77, "highest_NQR_line_MHz": 1.73}, "Ru2": {"Vzz_1e21_V_per_m2": -3.12, "asymmetry": 0.0, "isotope": "101Ru", "quadrupole_coupling_size_MHz": 34.7, "highest_NQR_line_MHz": 10.4}, "Ru3": {"Vzz_1e21_V_per_m2": 1.01, "asymmetry": 0.0, "isotope": "101Ru", "quadrupole_coupling_size_MHz": 11.3, "highest_NQR_line_MHz": 3.38}}}, "ground_state": {"method": "r²SCAN", "program": "dft", "energy_above_hull_meV_per_atom": 11, "magnetic_order": "none"}, "notes_on_the_results": {"notes": ["By Löwdin's projections, V's d orbitals hold 3.74 electrons, and dxy + dx²−y² − (dxz + dyz)/2 − dz² is −0.03, with z along the axis of Vzz. These counts move charge from anions to cations, so they compare only between sites with like neighbours, and to about 0.03 electron. A positive imbalance makes Vzz more positive, but uneven p orbitals, which aren't counted, often outweigh it.", "At Sc1, Sc2, Ru1, Ru2 and Ru3, a coarser mesh of k-points may change the gradient by up to a quarter, or by 0.04 × 10²¹ V/m² where it is small.", "At Sc2 the asymmetry comes out as 0.00, and 45Sc's coupling and highest NQR line as 0.095 and 0.02 MHz. Only Vzz is given as a value, and it shows only that the gradient is near zero, since in a metal so small a one may be mostly the k-mesh's noise."]}, "run_times": {"this_property": ["r²SCAN single point with electric field gradients (10 atoms, 2,646 k-points): 18 s on 16 vCPUs (AMD EPYC).", "r²SCAN single point with electric field gradients (10 atoms, 1,200 k-points): 40 s on 4 vCPUs (AMD EPYC).", "r²SCAN single point (10 atoms, 576 k-points): 34 s on 4 vCPUs (AMD EPYC).", "Together these used 9.7 vCPU-minutes."]}}